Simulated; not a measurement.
{"formula": "Cu3Fe4CmO12", "space_group": "Im-3", "property": "effective masses", "method": {"name": "r²SCAN+U without spin–orbit coupling or phonons, as the bare bands' conductivity masses, averaged over each edge's carriers at 300 K", "program": "The DFT code and BoltzTraP2 26.3.1"}, "notes": ["The distance to the next band is the least at one k-point, among the states within 0.1 eV of the edge.", "The moments are held in their order, which a real crystal may have lost at 300 K. Another order, even of nearly the same energy, can halve or double a heavy mass.", "These masses can depend strongly on the U, and with the same U two codes differed by a quarter in one of our tests. Real carriers in such a crystal may hop as small polarons, which are left out.", "In reality an actinide's 5f bands are much changed by spin–orbit coupling and by correlation, which are left out, so the figures for any edge that is made of them are only a rough guide.", "The remaining notes are on the crystal's structure and ground state.", "Nearly all the compounds of Cm from which the hull is built are copies of like elements' compounds, so a missing competing phase is likelier than usual.", "r²SCAN binds monovalent Cu in oxides too weakly against divalent Cu and the metal, by about 0.1 eV for each Cu atom in our test against measurement. So it makes Cu₂O unstable against CuO and Cu, though the real one is stable.", "In our tests on oxides, the gap in r²SCAN with a U missed measured ones by 0.5 eV on average, and was about as often too wide as too narrow.", "With spin–orbit coupling a gap in r²SCAN+U is usually too narrow, so it needn't be nearer the real one than the gap without.", "r²SCAN+U can choose the wrong magnetic order, or give one to a crystal that really has none."], "caution": "Some of these results are doubtful; see the notes after them.", "values": {"electron_mass_mₑ": 16, "electron_density_of_states_mass_mₑ": 28, "effective_density_of_conduction_states_at_300_K_per_cm3": 3.6e+21, "distance_to_the_next_conduction_band_of_its_spin_eV": 0.0, "hole_mass_mₑ": 5.3, "hole_density_of_states_mass_mₑ": 11, "effective_density_of_valence_states_at_300_K_per_cm3": 9e+20, "distance_to_the_next_valence_band_of_its_spin_eV": 0.0}, "structure": {"cell": {"a": 7.397}, "sites": [["Cu", "6b", 0, 0.5, 0.5], ["Fe", "8c", 0.25, 0.25, 0.25], ["Cm", "2a", 0, 0, 0], ["O", "24g", 0, 0.166, 0.3107]], "relaxed_in": "r²SCAN+U (U = 2.5 eV on Fe)", "starting_structure": "a guess, made by putting other elements into another crystal's structure, with its cell estimated from like compounds, by learned potentials and a fit to DFT's volumes"}, "ground_state": {"method": "r²SCAN+U", "program": "dft", "energy_above_hull_meV_per_atom": 8, "magnetic_order": "antiferromagnetic"}, "notes_on_the_results": {"notes": ["The gap of these bands, 0.99 eV, is well under HSE06's, 2.08, so their edges may be other states than the real ones, or have other shapes.", "The magnetic cell is twice as large as the crystal's primitive cell. That folds the bands, so the next band can be the same one, brought from another wavevector.", "The remaining notes are on the crystal's structure and ground state.", "The ground state's band edges weren't searched for again with spin–orbit coupling, so its gap with that may be too wide."], "on_the_method": {"known_error": "We have no test on magnets or on bands as narrow as its electrons' and holes', whose masses depend strongly on the functional and the U, and whose real carriers often hop as small polarons."}}, "run_times": {"this_property": ["r²SCAN+U single point with band energies, 8 runs (40 atoms, 5×5×5 k-mesh, spin-polarised): from 54 s (bands at 2 k-points) to 9.2 min (bands at 160 k-points) on 16 vCPUs, summing to 44 min.", "BoltzTraP2, band interpolation and Boltzmann transport (40 atoms, 34 bands, 155 irreducible k-points): 10 s on 4 vCPUs (AMD EPYC).", "Together these used 12 vCPU-hours."]}}